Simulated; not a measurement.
{"formula": "Gd2Mo3O12", "space_group": "Pba2", "property": "phonon spectrum", "method": {"name": "harmonic phonons by finite displacements in r²SCAN", "program": "The DFT code for the forces and phonopy 4.13 for the interpolation, with our own scripts for the force constants and sums", "known_error": "In our tests of r²SCAN on magnetic insulators, mostly with a U, the highest optical frequency at Γ, without any longitudinal shift, was typically 1% from the measured one and at worst 35% (17 crystals), and the entropy, which lacks the spins' part, up to 22% too low (4)."}, "notes": ["The force constants are from frozen waves at 8 distinct wavevectors, on a superlattice that is at least 20 Å across.", "Its magnetic state has less symmetry than its space group, as has any distortion that comes with it, which can split modes, and where it makes two kinds of one named point, the softer is listed.", "The LO–TO splitting is from Born charges and ε∞ found by perturbation theory with PBEsol+U, on the crystal as relaxed in PBEsol+U, with a U of 4.38 eV on Mo, so the longitudinal modes and the highest frequency are less sure than the rest.", "The optical frequencies at Γ are without the shift of the longitudinal modes.", "The sums over the modes are given whether or not the crystal survives to each temperature, and leave out anharmonicity, thermal expansion and the spins' part.", "An instability between the calculated wavevectors could be missed, as could a weak one to a uniform strain.", "The Debye temperature is that of a Debye spectrum with the same mean frequency, and can lie far from the usual one, which rests on the sound waves.", "The dispersion's lines are in the reciprocal axes of the conventional cell, and run from Γ up to the wave that doubles the primitive cell. A point with * is interpolated, which is least sure for the lowest branches, and can make a real mode imaginary. At ζ = 0 the longitudinal modes have their shift for that direction. The moments make some equivalent directions unlike. Each line is only one of those, and its indices don't say which. Only the lowest and the highest modes are listed, and … stands for the rest.", "Wavevectors q are in the reciprocal axes of the conventional cell.", "The remaining notes are on the crystal's structure and ground state.", "A real form can lie above another if it is made at high pressure or temperature. DFT can also misrank two forms, as r²SCAN puts rutile above anatase, and hcp Co above bcc.", "In a wide-gap oxide of Ti, V, Nb, Ta, Mo or W, the gap in r²SCAN is typically 0 to 15% below the measured edge of absorption, by our tests.", "r²SCAN can choose the wrong magnetic order, or give one to a crystal that really has none."], "caution": "The crystal's structure or ground state is in some doubt; see the notes after the results.", "values": {"has_imaginary_modes": false, "highest_frequency_cm-1": 999, "optical_frequencies_at_gamma_cm-1": [43, 45, 50, 50, 51, 52, 55, 57, 65, 66, 73, 73, 76, 78, 80, 81, 82, 83, 89, 89, 90, 91, 94, 95, 96, 99, 100, 100, 101, 102, 104, 105, 110, 112, 113, 115, 115, 116, 119, 122, 123, 124, 130, 130, 138, 138, 139, 141, 142, 143, 144, 144, 150, 151, 153, 154, 157, 157, 157, 160, 160, 162, 162, 163, 166, 168, 170, 170, 174, 179, 180, 180, 182, 185, 186, 186, 191, 191, 194, 195, 197, 198, 200, 205, 207, 208, 214, 222, 225, 226, 230, 242, 243, 283, 285, 288, 290, 291, 293, 296, 298, 299, 299, 301, 306, 307, 307, 308, 311, 313, 313, 314, 316, 317, 317, 322, 323, 325, 326, 326, 327, 328, 329, 330, 333, 336, 338, 339, 340, 343, 344, 346, 347, 349, 351, 352, 353, 353, 354, 355, 356, 361, 365, 369, 370, 372, 376, 379, 383, 387, 389, 403, 403, 748, 750, 758, 761, 808, 808, 810, 812, 812, 814, 817, 823, 824, 830, 832, 833, 833, 839, 840, 841, 845, 848, 849, 850, 850, 852, 857, 858, 861, 922, 923, 933, 935, 935, 935, 949, 952, 952, 956, 956, 957, 962, 971, 972, 976, 981, 984, 992], "highest_longitudinal_frequency_at_gamma_cm-1": 997, "frequencies_at_zone_boundary_cm-1": {"q = (0, 0, 1/2)": [33, 33, 36, 36, 40, 42, 48, 51, 51, 53, 54, 55, 57, 58, 60, 68, 76, 77, 78, 80, 84, 85, 87, 89, 92, 94, 96, 98, 100, 102, 102, 104, 107, 109, 109, 110, 112, 112, 114, 118, 119, 120, 123, 127, 132, 132, 133, 138, 138, 141, 142, 143, 143, 144, 148, 149, 153, 154, 154, 157, 158, 158, 160, 162, 162, 163, 164, 164, 166, 166, 171, 173, 174, 174, 183, 188, 189, 189, 191, 192, 195, 195, 197, 201, 202, 205, 208, 212, 214, 218, 220, 225, 225, 226, 241, 243, 285, 285, 288, 291, 291, 294, 295, 296, 299, 300, 301, 304, 306, 306, 308, 309, 312, 312, 315, 316, 318, 321, 322, 322, 326, 327, 328, 329, 329, 330, 333, 336, 337, 338, 339, 341, 342, 343, 343, 344, 345, 349, 351, 352, 353, 355, 356, 357, 364, 367, 371, 374, 375, 376, 382, 384, 386, 388, 405, 405, 748, 750, 758, 761, 808, 810, 812, 813, 813, 814, 820, 823, 824, 830, 832, 832, 832, 839, 840, 843, 845, 847, 850, 851, 851, 855, 856, 859, 923, 923, 933, 934, 934, 935, 946, 953, 953, 956, 958, 958, 962, 970, 970, 974, 980, 982, 985, 999], "q = (1/2, 0, 0)": [37, 37, 38, 38, 50, 50, 57, 57, 61, 61, 63, 63, 65, 65, 76, 76, 77, 77, 80, 80, 87, 87, 92, 92, 93, 93, 94, 94, 97, 97, 104, 104, 105, 105, 108, 108, 112, 112, 114, 114, 119, 119, 120, 120, 122, 122, 133, 133, 138, 138, 142, 142, 145, 145, 146, 146, 155, 155, 157, 157, 158, 158, 162, 162, 164, 164, 167, 167, 169, 169, 175, 175, 177, 177, 178, 178, 185, 185, 188, 188, 196, 196, 198, 198, 202, 202, 206, 206, 212, 212, 221, 221, 228, 228, 238, 238, 287, 287, 294, 294, 295, 295, 298, 298, 298, 298, 302, 302, 307, 307, 311, 311, 314, 314, 317, 317, 318, 318, 322, 322, 325, 325, 326, 326, 331, 331, 332, 332, 336, 336, 339, 339, 341, 341, 344, 344, 348, 348, 349, 349, 350, 350, 359, 359, 364, 364, 365, 365, 375, 375, 384, 384, 393, 393, 402, 402, 752, 752, 771, 771, 803, 803, 810, 810, 814, 814, 819, 819, 833, 833, 837, 837, 839, 839, 842, 842, 847, 847, 849, 849, 854, 854, 857, 857, 906, 906, 929, 929, 936, 936, 946, 946, 954, 954, 956, 956, 967, 967, 972, 972, 981, 981, 988, 988], "q = (0, 1/2, 0)": [37, 37, 37, 37, 48, 48, 54, 54, 57, 57, 64, 64, 68, 68, 76, 76, 80, 80, 83, 83, 84, 84, 90, 90, 91, 91, 96, 96, 98, 98, 102, 102, 106, 106, 110, 110, 112, 112, 115, 115, 116, 116, 122, 122, 128, 128, 132, 132, 138, 138, 139, 139, 142, 142, 149, 149, 154, 154, 156, 156, 157, 157, 160, 160, 163, 163, 169, 169, 171, 171, 176, 176, 178, 178, 182, 182, 186, 186, 190, 190, 193, 193, 198, 198, 200, 200, 211, 211, 212, 212, 216, 216, 229, 229, 238, 238, 285, 285, 292, 292, 296, 296, 297, 297, 299, 299, 305, 305, 307, 307, 310, 310, 312, 312, 317, 317, 320, 320, 321, 321, 325, 325, 326, 326, 331, 331, 332, 332, 335, 335, 341, 341, 343, 343, 344, 344, 345, 345, 351, 351, 353, 353, 356, 356, 362, 362, 365, 365, 378, 378, 383, 383, 390, 390, 403, 403, 755, 755, 769, 769, 802, 802, 812, 812, 813, 813, 820, 820, 834, 834, 836, 836, 840, 840, 842, 842, 845, 845, 850, 850, 853, 853, 859, 859, 907, 907, 929, 929, 936, 936, 946, 946, 952, 952, 956, 956, 967, 967, 972, 972, 982, 982, 988, 988], "q = (1/2, 1/2, 1/2)": [40, 40, 41, 41, 50, 50, 53, 53, 57, 57, 58, 58, 66, 66, 67, 67, 75, 75, 77, 77, 83, 83, 86, 86, 93, 93, 96, 96, 103, 103, 105, 105, 110, 110, 113, 113, 118, 118, 121, 121, 124, 124, 127, 127, 131, 131, 131, 131, 138, 138, 138, 138, 146, 146, 149, 149, 151, 151, 152, 152, 158, 158, 159, 159, 166, 166, 168, 168, 172, 172, 175, 175, 182, 182, 185, 185, 190, 190, 191, 191, 193, 193, 196, 196, 197, 197, 200, 200, 209, 209, 212, 212, 227, 227, 228, 228, 293, 293, 294, 294, 296, 296, 298, 298, 303, 303, 304, 304, 309, 309, 310, 310, 314, 314, 316, 316, 320, 320, 321, 321, 323, 323, 324, 324, 329, 329, 331, 331, 334, 334, 334, 334, 339, 339, 342, 342, 345, 345, 347, 347, 358, 358, 359, 359, 363, 363, 363, 363, 384, 384, 385, 385, 394, 394, 397, 397, 766, 766, 768, 768, 804, 804, 805, 805, 818, 818, 818, 818, 836, 836, 836, 836, 843, 843, 843, 843, 847, 847, 848, 848, 852, 852, 853, 853, 914, 914, 915, 915, 943, 943, 944, 944, 958, 958, 958, 958, 968, 968, 968, 968, 985, 985, 986, 986], "q = (0, 1/2, 1/2)": [41, 41, 42, 42, 46, 46, 50, 50, 53, 53, 60, 60, 63, 63, 66, 66, 72, 72, 80, 80, 85, 85, 89, 89, 92, 92, 96, 96, 101, 101, 104, 104, 108, 108, 113, 113, 116, 116, 118, 118, 120, 120, 127, 127, 129, 129, 133, 133, 136, 136, 139, 139, 141, 141, 147, 147, 153, 153, 155, 155, 158, 158, 160, 160, 164, 164, 169, 169, 172, 172, 175, 175, 178, 178, 184, 184, 187, 187, 191, 191, 195, 195, 197, 197, 204, 204, 206, 206, 211, 211, 213, 213, 230, 230, 238, 238, 287, 287, 292, 292, 296, 296, 299, 299, 299, 299, 303, 303, 305, 305, 310, 310, 314, 314, 316, 316, 320, 320, 322, 322, 324, 324, 325, 325, 330, 330, 333, 333, 337, 337, 339, 339, 341, 341, 343, 343, 346, 346, 349, 349, 351, 351, 356, 356, 366, 366, 369, 369, 379, 379, 383, 383, 390, 390, 402, 402, 755, 755, 769, 769, 802, 802, 812, 812, 815, 815, 820, 820, 834, 834, 836, 836, 836, 836, 843, 843, 845, 845, 848, 848, 852, 852, 857, 857, 915, 915, 929, 929, 940, 940, 945, 945, 953, 953, 960, 960, 966, 966, 971, 971, 982, 982, 989, 989], "q = (1/2, 0, 1/2)": [42, 42, 43, 43, 47, 47, 50, 50, 54, 54, 60, 60, 61, 61, 68, 68, 75, 75, 82, 82, 84, 84, 87, 87, 91, 91, 93, 93, 101, 101, 102, 102, 111, 111, 113, 113, 115, 115, 116, 116, 122, 122, 124, 124, 129, 129, 133, 133, 134, 134, 139, 139, 143, 143, 149, 149, 150, 150, 157, 157, 160, 160, 162, 162, 166, 166, 168, 168, 171, 171, 172, 172, 179, 179, 182, 182, 183, 183, 190, 190, 195, 195, 199, 199, 202, 202, 209, 209, 212, 212, 215, 215, 228, 228, 239, 239, 288, 288, 293, 293, 296, 296, 298, 298, 301, 301, 301, 301, 306, 306, 307, 307, 314, 314, 316, 316, 319, 319, 321, 321, 325, 325, 326, 326, 331, 331, 333, 333, 337, 337, 338, 338, 342, 342, 343, 343, 345, 345, 348, 348, 350, 350, 360, 360, 366, 366, 369, 369, 375, 375, 384, 384, 392, 392, 401, 401, 752, 752, 771, 771, 803, 803, 811, 811, 814, 814, 819, 819, 833, 833, 836, 836, 838, 838, 842, 842, 844, 844, 848, 848, 852, 852, 856, 856, 916, 916, 929, 929, 938, 938, 945, 945, 956, 956, 958, 958, 966, 966, 971, 971, 982, 982, 990, 990], "q = (1/2, 1/2, 0)": [42, 42, 44, 44, 49, 49, 49, 49, 58, 58, 60, 60, 73, 73, 75, 75, 82, 82, 84, 84, 85, 85, 88, 88, 92, 92, 95, 95, 102, 102, 103, 103, 108, 108, 108, 108, 113, 113, 115, 115, 120, 120, 121, 121, 131, 131, 131, 131, 136, 136, 137, 137, 148, 148, 149, 149, 154, 154, 156, 156, 157, 157, 158, 158, 163, 163, 165, 165, 177, 177, 179, 179, 182, 182, 182, 182, 188, 188, 189, 189, 195, 195, 196, 196, 199, 199, 200, 200, 209, 209, 215, 215, 227, 227, 228, 228, 293, 293, 293, 293, 297, 297, 297, 297, 301, 301, 301, 301, 306, 306, 307, 307, 317, 317, 319, 319, 320, 320, 321, 321, 328, 328, 329, 329, 330, 330, 331, 331, 335, 335, 335, 335, 339, 339, 341, 341, 346, 346, 349, 349, 356, 356, 357, 357, 359, 359, 360, 360, 384, 384, 385, 385, 395, 395, 397, 397, 766, 766, 767, 767, 803, 803, 804, 804, 819, 819, 820, 820, 838, 838, 838, 838, 843, 843, 844, 844, 847, 847, 849, 849, 854, 854, 856, 856, 909, 909, 909, 909, 943, 943, 944, 944, 955, 955, 956, 956, 969, 969, 970, 970, 985, 985, 986, 986]}, "dispersion_cm-1": {"(ζ, 0, 0)": {"ζ = 0": [0, 0, 0, 43, 45, 50, 50, 52, 52, 55, 57, 65, 66, 73, 73, 76, 78, "…", 976, 976, 981, 984, 992], "ζ = 1/4*": [19, 21, 33, 45, 48, 49, 52, 53, 55, 59, 62, 64, 64, 70, 71, "…", 974, 978, 982, 985, 991], "ζ = 1/2": [37, 37, 38, 38, 50, 50, 57, 57, 61, 61, 63, 63, 65, 65, 76, 76, 77, 77, 80, 80, 87, 87, 92, 92, 93, 93, 94, 94, 97, 97, "…", 956, 956, 967, 967, 972, 972, 981, 981, 988, 988]}, "(0, ζ, 0)": {"ζ = 0": [0, 0, 0, 43, 45, 50, 50, 51, 52, 55, 57, 65, 66, 73, 73, 76, 78, "…", 976, 978, 981, 984, 992], "ζ = 1/4*": [19, 21, 30, 43, 44, 50, 52, 54, 57, 60, 62, 63, 63, 68, 70, "…", 974, 980, 982, 985, 991], "ζ = 1/2": [37, 37, 37, 37, 48, 48, 54, 54, 57, 57, 64, 64, 68, 68, 75, 75, 80, 80, 83, 83, 84, 84, 90, 90, 91, 91, 96, 96, "…", 956, 956, 967, 967, 972, 972, 982, 982, 988, 988]}, "(0, 0, ζ)": {"ζ = 0": [0, 0, 0, 43, 45, 50, 50, 51, 52, 55, 57, 65, 66, 73, 73, 76, 78, "…", 976, 977, 981, 984, 997], "ζ = 1/4*": [18, 19, 37, 42, 45, 47, 48, 50, 50, 52, 58, 59, 61, 61, 63, "…", 974, 979, 982, 985, 998], "ζ = 1/2": [33, 33, 36, 36, 40, 42, 48, 51, 51, 53, 54, 55, 57, 58, 60, 68, "…", 974, 980, 982, 985, 999]}}, "density_of_states": {"bin_width_cm-1": 50, "percent_of_modes": [3, 11, 13, 14, 6, 5, 17, 7, 1, 0, 0, 0, 0, 0, 0, 2, 10, 2, 4, 6]}, "mean_frequency_cm-1": 368, "mean_frequency_by_element_cm-1": {"Gd": 130, "Mo": 302, "O": 424}, "debye_temperature_of_the_mean_frequency_K": 705, "widest_gap_cm-1": 335, "branch_groups": [{"branches": 96, "range_cm-1": [0, 245], "kinetic_energy_percent": {"O": 52, "Gd": 24, "Mo": 24}}, {"branches": 60, "range_cm-1": [283, 413], "kinetic_energy_percent": {"O": 89}}, {"branches": 4, "range_cm-1": [748, 771], "kinetic_energy_percent": {"O": 78, "Mo": 21}}, {"branches": 24, "range_cm-1": [801, 861], "kinetic_energy_percent": {"O": 79, "Mo": 20}}, {"branches": 20, "range_cm-1": [888, 999], "kinetic_energy_percent": {"O": 93}}], "zero_point_energy_meV_per_atom": 68.4, "vibrational_free_energy_meV_per_atom": {"50 K": 68, "100 K": 65, "200 K": 53, "298 K": 32, "600 K": -66, "1000 K": -250}, "vibrational_entropy_J_per_K_mol_atoms": {"50 K": 2.5, "100 K": 7.5, "200 K": 16.5, "298 K": 23.4, "600 K": 38.0, "1000 K": 50.0}, "isochoric_heat_capacity_J_per_K_mol_atoms": {"50 K": 4.6, "100 K": 10.0, "200 K": 15.8, "298 K": 18.8, "600 K": 22.7, "1000 K": 24.0}, "isochoric_specific_heat_at_298_K_J_per_g_K": 0.402, "mean_on_site_force_constant_N_per_m": {"Gd": 201, "Mo": 986, "O": 256}, "rms_displacement_along_one_axis_at_298_K_Å": {"Gd": 0.085, "Mo": 0.085, "O": 0.132}, "rms_displacement_along_one_axis_at_0_K_Å": {"Gd": 0.033, "Mo": 0.036, "O": 0.068}, "rms_displacement_by_axis_at_298_K_Å": {"Gd": {"a": 0.084, "b": 0.085, "c": 0.085}, "Mo": {"a": 0.086, "b": 0.086, "c": 0.084}, "O": {"a": 0.133, "b": 0.13, "c": 0.131}}}, "structure": {"cell": {"a": 10.443, "b": 10.404, "c": 10.712}, "sites": [["Gd", "4c", 0.0049, 0.1889, 0], ["Gd", "4c", 0.1886, 0.4924, 0.4744], ["Mo", "4c", 0.0123, 0.2056, 0.3808], ["Mo", "4c", 0.2069, 0.5031, 0.0944], ["Mo", "4c", 0.2426, 0.7419, 0.7376], ["O", "4c", 0.0058, 0.6288, 0.4261], ["O", "4c", 0.0108, 0.1924, 0.2178], ["O", "4c", 0.117, 0.384, 0.0178], ["O", "4c", 0.125, 0.8165, 0.8308], ["O", "4c", 0.1282, 0.9934, 0.0464], ["O", "4c", 0.1121, 0.8859, 0.4461], ["O", "4c", 0.1442, 0.1696, 0.8371], ["O", "4c", 0.1544, 0.6587, 0.057], ["O", "4c", 0.1644, 0.1568, 0.4323], ["O", "4c", 0.1709, 0.623, 0.6439], ["O", "4c", 0.1822, 0.3548, 0.6393], ["O", "4c", 0.1959, 0.4775, 0.2559]], "relaxed_in": "r²SCAN", "starting_structure": "a measured one from the Crystallography Open Database"}, "ground_state": {"method": "r²SCAN", "program": "dft", "energy_above_hull_meV_per_atom": 9, "magnetic_order": "antiferromagnetic", "kind_of_order_is_decided_in_this_method": false}, "notes_on_the_results": {"notes": ["The zone's boundary is listed only where a wave doubles the cell. The softest mode there has 41% of its kinetic energy on Gd, 31% on Mo and 27% on O, and moves the atoms mostly along b. O moves furthest.", "The forces are those of its calculated antiferromagnetic order at 0 K.", "The remaining notes are on the crystal's structure and ground state.", "The crystal lies 9 meV per atom above another structure of this formula, a measured one (COD 4002087) in space group C2/c.", "The magnetic order is undecided, since the lowest states are too close to rank with confidence."]}, "run_times": {"this_property": ["r²SCAN single point, 919 runs (spin-polarised): from 56 s (68 atoms, 16 k-points) to 5.9 min (136 atoms, 2×2×2 k-mesh) on 16 vCPUs, summing to 50 h.", "PBEsol+U single point (68 atoms, 3×3×3 k-mesh, spin-polarised): 15 min on 4 vCPUs (Intel Xeon Platinum 8259CL).", "PBEsol+U relaxation (68 atoms, 3×3×3 k-mesh, spin-polarised, 6 steps): 11 s on one H100 GPU.", "PBEsol+U single point (68 atoms, 36 k-points, spin-polarised): 2.3 min on 16 vCPUs (AMD EPYC).", "PBEsol+U single point with band energies, 2 runs (68 atoms, 36 k-points, spin-polarised): 2.4 min (bands at 45 k-points) and 8.0 min (bands at 77 k-points) on 16 vCPUs.", "PBEsol+U DFPT permittivity and Born charges with their ground state (68 atoms, 3×3×3 k-mesh, further k-points of its own for the field's response, spin-polarised): 28 s on one H100 GPU.", "phonopy, phonon spectrum and thermal properties from given force constants (68 atoms): 32 s on 4 vCPUs (AMD EPYC).", "phonopy, phonon density of states from given force constants (68 atoms): 9 s on 4 vCPUs (AMD EPYC).", "phonopy, phonon dispersion from given force constants (68 atoms): 4 s on 4 vCPUs (AMD EPYC).", "Together these used 798 vCPU-hours and 39 s of an H100."]}}